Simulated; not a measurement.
{"property": "formation energy and charge levels of a defect in a 2D semiconductor or insulator", "host": "monolayer WS₂ (2H) under 2% biaxial tension", "formula": "WS2", "defect": "an adatom of F", "symbol": "F_ad", "series": ["Adatoms on monolayer WS₂ under 2% biaxial tension, with what is put in changing", "F_ad in monolayer WS₂, with the biaxial strain changing"], "method": "Plane-wave PAW DFT in our DFT code, on a free-standing monolayer that repeats only in its plane, with no symmetry and no vibrations. r²SCAN+rVV10 made 82 rough relaxations in a cell of 48 sites at one k-point, from different sites, remade bonds, random moves and net spins, and from the lowest neutral shapes among 120 relaxations in the learned potential PET-MAD and in another. r²SCAN+rVV10 relaxed the lowest few at each charge in the main cell of 108 sites at Γ, and HSE06, which has no dispersion here, relaxed the lowest few of those, and each charge's shape at the next. r²SCAN+rVV10 also tried HSE06's lowest. rev-vdW-DF2 relaxed only r²SCAN+rVV10's lowest, or failing that HSE06's. Each of these three functionals has its own lattice, which is strained and held. Forces were brought under 0.025 eV/Å. The charges from −2 to +2 were tried. The screened hybrid is a single point on HSE06's structure. It is r²SCAN with a share of exact exchange that follows the sheet's calculated screening, from 6% at short range to 100% at long range. Spin–orbit coupling is only in the values that name it, which are single points with any moment along the normal. Each listed charge's lowest state in the main cell was tested by our DFT code's search for lower electronic states. A charged cell is corrected to a lone defect by our own form of the dielectric-slab correction (after Komsa and others, Phys. Rev. X 4, 031044), with r²SCAN+rVV10's static polarisabilities and the far atoms' potentials.", "lab_check_and_known_error": "This kind missed its lab check for levels, sites and ionisation energies, and passed it for the type of doping. The levels were measured by tunnelling in Mo and W dichalcogenides on substrates, while these sheets are free, and are themselves uncertain by 0.1 to 0.35 eV. With spin–orbit shifts added, HSE06's one-electron levels missed 21 measured depths by 0.30 eV on average (14% of the gap, against a mark of 10%), mostly by being shallower, and ordered 87% of clearly different pairs rightly. Its charge transition levels missed 12 by 0.29 eV (15%), the screened hybrid's by 0.27 (14%), and both ordered only 55% rightly. HSE06 had the measured type of doping in 24 of 26 cases, and the site, shape or spin in 10 of 14, some of them measured on thicker crystals, and two hosts' ionisation energies missed by 3% on average. Before doubtful measurements were set aside those were 25 of 29, 10 of 15 and, for three hosts, 6%. No formation energy was checked against a measurement. In r²SCAN+rVV10, and mostly in Mo and W dichalcogenides, a cell about twice as large moved formation energies and levels by 0.02 eV on average (under 1% of the mean energy or gap), though a shallow carrier's can move by 0.2. In that functional VASP repeated 49 formation energies to 0.02 eV on average (0.7% of their mean size), and 99 levels to under 0.01 eV (0.3% of the gap). In 59 cases from across this kind, a search with three times the starts found an HSE06 state that was over 0.1 eV lower (4% of a typical gap) at 10 of 195 charges, by up to 0.85 eV, though at none in a Mo or W dichalcogenide.", "definitions": "A defect counts as named while its guests stay near their sites and no other atom leaves its own by most of a bond. Other defects of the same atoms, such as swaps, weren't searched in full. Charge transition levels are thermodynamic, between the lowest shapes and spins found at each charge, and include the weakly screened energy of charging a sheet in vacuum. Of the band gaps, only the screened hybrid's and G₀W₀'s have that energy too, so a level just beyond another method's edge (a negative depth) can be inside a free sheet's gap. The screened hybrid's depths can be a few tenths of an eV too large, as its gap is mostly wider than G₀W₀'s and lacks spin–orbit coupling. A substrate or a dielectric would narrow the gap, and make donors and acceptors shallower. A carrier spreads over the cell if its mean weight on the outer half of the atoms is over 60% of that on all. A charge that is only such a carrier isn't counted, and a method that doesn't hold a charge has no value for its levels. A defect that is positive at mid-gap acts as a donor, and one that is negative as an acceptor, while a neutral one may still be a deep trap. There two charges are given where a level lies within 0.1 eV, and a neutral defect's spread carrier counts as given up. The screening length is 2π times the in-plane polarisability. One-electron levels are Kohn–Sham eigenvalues above that method's valence band, aligned by the far atoms with no charge correction. They're among the ten bands on either side of the last filled one, less those that spread over the cell. Without spin or spin–orbit coupling each holds two electrons. HSE06's solid reservoirs have r²SCAN+rVV10's cells, which are scaled to its own minimum unless they hold layers, chains or molecules. In a limit that is rich in one of the host's elements, the monolayer sets the other's, and no further compound is considered. A method in which the monolayer is unstable against its elements has no such limits. Heights count from the bent sheet, and nearest atoms are in Å from the defect's middle, with z along the normal. Moments are Hirshfeld's. A small v is a vacancy.", "notes": ["At the charge +2, r²SCAN+rVV10 didn't hold a further hole at the defect.", "At the charge -2, r²SCAN+rVV10 didn't hold a further electron at the defect."], "host_values": {"lattice_constants_Å": {"HSE06": [3.222], "r²SCAN+rVV10": [3.233], "rev-vdW-DF2": [3.237]}, "bonds_in_HSE06_Å": {"W–S": [2.41]}, "band_gap_eV": {"HSE06": 1.87, "screened hybrid": 2.42, "r²SCAN+rVV10": 1.47, "rev-vdW-DF2": 1.45, "r²SCAN+rVV10 with spin–orbit coupling": 1.43}, "valence_band_from_the_vacuum_eV": {"HSE06": -6.02, "screened hybrid": -6.32, "r²SCAN+rVV10": -5.82, "rev-vdW-DF2": -5.87, "r²SCAN+rVV10 with spin–orbit coupling": -5.79}, "static_screening_length_in_r²SCAN+rVV10_Å": 39.2, "formation_energy_eV_per_formula_unit": {"HSE06": -2.7, "r²SCAN+rVV10": -2.51, "rev-vdW-DF2": -2.45}}, "formation_energy_when_neutral_eV": {"from F₂ gas": {"HSE06": -0.21, "r²SCAN+rVV10": -0.48, "rev-vdW-DF2": -0.51}}, "energy_released_as_the_free_neutral_atom_joins_the_sheet_eV": {"HSE06": 0.98, "r²SCAN+rVV10": 1.34, "rev-vdW-DF2": 1.69}, "charge_with_the_Fermi_level_at_mid_gap": {"HSE06": "0", "screened hybrid": "0", "r²SCAN+rVV10": "0", "rev-vdW-DF2": "0 or -1"}, "charges_stable_within_the_gap": {"HSE06": [1, 0, -1], "screened hybrid": [1, 0, -1]}, "charge_transition_levels": [{"transition": "(+1/0)", "from_the_vacuum_eV": {"HSE06": -5.4, "screened hybrid": -5.51, "r²SCAN+rVV10": -5.51, "rev-vdW-DF2": -5.64, "r²SCAN+rVV10 with spin–orbit coupling": -5.51}, "above_the_valence_band_eV": {"HSE06": 0.62, "screened hybrid": 0.81, "r²SCAN+rVV10": 0.3, "rev-vdW-DF2": 0.23, "r²SCAN+rVV10 with spin–orbit coupling": 0.28}, "below_the_conduction_band_eV": {"HSE06": 1.25, "screened hybrid": 1.61, "r²SCAN+rVV10": 1.17, "rev-vdW-DF2": 1.22, "r²SCAN+rVV10 with spin–orbit coupling": 1.15}}, {"transition": "(0/-1)", "from_the_vacuum_eV": {"HSE06": -4.84, "screened hybrid": -4.89, "r²SCAN+rVV10": -4.91, "rev-vdW-DF2": -5.07, "r²SCAN+rVV10 with spin–orbit coupling": -4.91}, "above_the_valence_band_eV": {"HSE06": 1.19, "screened hybrid": 1.43, "r²SCAN+rVV10": 0.9, "rev-vdW-DF2": 0.79, "r²SCAN+rVV10 with spin–orbit coupling": 0.88}, "below_the_conduction_band_eV": {"HSE06": 0.69, "screened hybrid": 0.99, "r²SCAN+rVV10": 0.57, "rev-vdW-DF2": 0.66, "r²SCAN+rVV10 with spin–orbit coupling": 0.54}}], "agreement_of_the_methods": "HSE06, r²SCAN+rVV10 and rev-vdW-DF2 agree on the sign of the formation energy from the elements, and span 0.30 eV, or 59% of the largest. HSE06, screened hybrid, r²SCAN+rVV10 and rev-vdW-DF2 agree on its charge at mid-gap, though a level lies close to there. From the vacuum, the 4 functionals' (+1/0) levels span 0.24 eV, or 13% of HSE06's gap. From the vacuum, the 4 functionals' (0/-1) levels span 0.23 eV, or 12% of HSE06's gap.", "states": [{"charge": 1, "method": "HSE06", "net_spin_μB": 0, "structure": "One F lies 1.38 Å beyond the sheet's outer plane of atoms, in line with a site of S along the normal, with 1 S at 1.58 Å.", "Bader_charges_e": ["F -0.67"], "one_electron_levels_in_the_gap_eV": {"HSE06": ["1.78: empty, 53% on S, 35% on W, 12% on F"], "r²SCAN+rVV10 with spin–orbit coupling": ["1.16 (×2): empty"]}, "charge_correction_eV": 0.76, "nearest_atoms": ["F 0.00 0.00 2.92", "S 0.00 0.00 1.34", "W 1.67 0.97 0.01", "W -1.67 0.97 0.01", "W 0.00 -1.93 0.01", "S 1.62 2.82 1.55", "S -1.62 2.82 1.55", "S 3.26 0.00 1.55", "S -3.26 0.00 1.55", "S -1.63 -2.82 1.55", "S 1.63 -2.82 1.55"]}, {"charge": 0, "method": "HSE06", "net_spin_μB": 1, "structure": "One F lies 1.70 Å beyond the sheet's outer plane of atoms, leaning from its nearest atom, with 1 S at 1.85 Å.", "largest_moments_μB": ["F 0.32", "S 0.29", "W 0.17"], "Bader_charges_e": ["F -0.54"], "one_electron_levels_in_the_gap_eV": {"HSE06": ["0.11: up, filled, 51% on W, 42% on S, 7% on F", "1.49: down, empty, 44% on S, 33% on W, 22% on F"], "r²SCAN+rVV10 with spin–orbit coupling": ["0.12: filled", "0.87: empty"]}, "nearest_atoms": ["F 0.00 0.00 3.25", "S 0.00 -0.67 1.52", "S 1.62 2.11 1.54", "S -1.62 2.11 1.54", "W -1.61 0.24 0.02", "W 1.61 0.24 0.02", "S -3.23 -0.70 1.55", "S 3.23 -0.70 1.55"]}, {"charge": -1, "method": "HSE06", "net_spin_μB": 0, "structure": "One F lies 1.67 Å beyond the sheet's outer plane of atoms, in a hollow, with 3 S at 2.48 Å. No covalent bond's length joins the F to the sheet.", "Bader_charges_e": ["F -0.77"], "one_electron_levels_in_the_gap_eV": {"HSE06": ["0.09: filled, 54% on W, 40% on S, 6% on F"], "r²SCAN+rVV10 with spin–orbit coupling": ["0.04 (×2): filled", "0.09 (×2): filled", "0.14 (×2): filled"]}, "charge_correction_eV": 0.9, "nearest_atoms": ["F 0.00 0.00 3.21", "S 0.00 -1.84 1.55", "S -1.60 0.93 1.55", "S 1.60 0.93 1.55", "W -1.60 -0.92 0.01", "W 1.60 -0.92 0.01", "W 0.00 1.86 0.01"]}], "run_times": ["r²SCAN+rVV10 single point in our DFT code (48 atoms): 14 s on 4 vCPUs (AMD EPYC).", "r²SCAN+rVV10 rough relaxations of the search, up to eight in turn, in our DFT code, 16 runs (49 atoms): 93 to 3,088 s each on 4 vCPUs (AMD EPYC 9755).", "relaxations with a learned potential, and not DFT (49 atoms): 19 s on one shared H100.", "relaxations with the learned potential PET-MAD, and not DFT (49 atoms): 87 s on 16 vCPUs (Intel Xeon).", "r²SCAN+rVV10 single point in our DFT code, 5 runs (108 to 109 atoms): 74 to 159 s each on 16 vCPUs (AMD EPYC 9755, Intel Xeon, Intel Xeon 6975P-C).", "r²SCAN+rVV10 relaxation in our DFT code, 6 runs (109 atoms): 75 to 335 s each on 16 vCPUs (AMD EPYC 9755, Intel Xeon 6975P-C).", "HSE06 single point in our DFT code (108 atoms): 10 s on one H200.", "HSE06 relaxation in our DFT code, 7 runs (109 atoms): 13 to 44 s each on one H100.", "HSE06 search for a lower electronic state in our DFT code, 3 runs (109 atoms): 39 to 52 s each on one H100.", "r²SCAN+rVV10 search for a lower electronic state in our DFT code, 3 runs (109 atoms): 315 to 702 s each on 16 vCPUs (AMD EPYC 9755, Intel Xeon 6975P-C).", "screened hybrid single point in our DFT code (108 atoms): 886 s on 16 vCPUs (AMD EPYC 9755).", "screened hybrid single point with a search for a lower electronic state in our DFT code, 3 runs (109 atoms): 43 to 95 s each on one H100.", "rev-vdW-DF2 single point in our DFT code (108 atoms): 44 s on 16 vCPUs (Intel Xeon).", "rev-vdW-DF2 relaxation with a search for a lower electronic state in our DFT code, 3 runs (109 atoms): 94 to 517 s each on 16 vCPUs (AMD EPYC 9755, Intel Xeon 6975P-C, Intel Xeon Platinum 8259CL).", "r²SCAN+rVV10 spin–orbit single point in our DFT code (108 atoms): 17 s on one H100.", "r²SCAN+rVV10 spin–orbit single point with a search for a lower electronic state in our DFT code, 3 runs (109 atoms): 24 to 38 s each on one H100."]}